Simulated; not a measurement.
{"property": "capture of carriers at a defect's level", "host": "4H-SiC", "formula": "SiC", "space_group": "P6_3mc", "defect": "B on a site of C next to an interstitial F", "symbol": "B_C–F_i", "level": "(+2/+1)", "lies_on": "the quasi-cubic site of C", "series": ["Capture at the levels of B_C–F_i in 4H-SiC", "Capture at the (+2/+1) level of B_C in 4H-SiC, alone and with a neighbouring defect", "Capture at the (+2/+1) level of F_i in 4H-SiC, alone and with a neighbouring defect"], "method": "Every value is calculated by DFT, and not measured, in our plane-wave PAW DFT code. Each is under its method's name: the screened hybrid HSE06; DD-r²SCAN, which is r²SCAN with a share of 1/ε∞ = 0.151 of unscreened exact exchange; the middle-range hybrid HISS; or plain r²SCAN, whose gap is too narrow. The cell has 160 sites, on r²SCAN's lattice, with a shifted 2×2×2 k-mesh and smooth cutoffs centred on 510 eV (HSE06 and HISS) and 570 eV (DD-r²SCAN and r²SCAN). Each charge's start came from a search of many sites, shapes and spins in r²SCAN and HSE06, on an earlier build. HSE06 relaxed those starts. To find two states that a downhill path joins, one charge's structure is then given the other charge and relaxed. Each method relaxed both states at those spins, and followed each along the line through the minima, with closed shells kept unpolarised. Lower electronic states were searched for at both minima's structures, and not at the other points. The points take a looser SCF tolerance than the default, which moved a test's energy by under 0.2 meV. Where the carrier leaves its orbital on the defect, the difference of the two curves is extended as a straight line. Levels have Kumagai and Oba's correction (Phys. Rev. B 89, 195205), and count from that method's own band edges. The ions beyond the cell are added, as a second vibration that a point charge displaces, to the relaxation energies, Huang–Rhys factors, light, barriers and cross-sections. Cross-sections follow Alkauskas, Yan and Van de Walle (Phys. Rev. B 90, 075202), on each method's anharmonic curves. All take HSE06's electron–phonon coupling with the bands within 26 meV of the edge, uncorrected for the cell's charge, and a point charge's Sommerfeld factor at HSE06's harmonic mean mass. That analysis is by our own code. There is no spin–orbit coupling, dispersion term, vibrational entropy or narrowing of the gap by vibrations.", "lab_check": {"result": "This kind missed most of the marks that were set before it was compared with measurements. Only its levels passed. The figures are HSE06's, mostly for Si, Ge and GaN, and no gate oxide or silicon nitride was checked.", "levels": "Passed in HSE06 and DD-r²SCAN, and missed in the other two. 55 of 57 were found, and missed by 0.13 eV on average (10% of the gap), and by up to 0.67. DD-r²SCAN's missed by 0.13, HISS's by 0.18 and r²SCAN's by 0.28. Differences within a host missed by 0.14 eV, which is 90% of their mean size, though those over 0.2 eV had the right sign in 93% of pairs. The only three in oxides (Ga₂O₃ and ZnO) were all about 0.4 eV too shallow (34 to 71% of their depth). HSE06's gaps of GaN and AlN are 8% too narrow, and the other hybrids' 5 to 16% too wide. Oxides' gaps may be further off.", "relaxation_energies": "Missed. 20 were too large by 0.17 eV on average (53% of the measured mean), as an offset and not a factor, and the other hybrids' were larger still. In GaN about 0.07 eV of that comes from how the measured ones are defined. Changes within a host were good to 28%, and those over 0.1 eV had the right sign in 96% of pairs. Ten phonon energies were 37% too low, largely as they leave out the ions beyond the cell.", "light": "Missed. All 16 energies were too low, by 0.45 eV on average (17%; DD-r²SCAN's missed by 12% and HISS's by 11%) and by up to 1.3 in ZnO, though changes over 0.2 eV within a host all had the right sign. Ten widths in GaN were within 11% on average, but their order was unreliable.", "cross_sections": "Missed badly. 30 of 44 got a value. The 16 that release under three times their relaxation energy were off by a median factor of 10, and by up to 10⁵. The other 14 were off by a median factor of about 6,000, and by up to 10¹⁰ or more, nearly all too low, as were all 7 at attractive centres.", "barriers": "Missed. The cross-sections' own had a value for only 11, which missed by 0.02 eV on average, or as much as their size. Of the 16 classical barriers on the curves, 8 were under 0.1 eV, and the rest were 0.12 to 2.3 eV. So a high barrier or a small cross-section here doesn't show that the real capture is slow."}, "known_error": "A random sample, of 69 levels of 25 defects, was repeated in HSE06 in a cell about twice as large, at one k-point. In gaps over 2 eV the levels moved by 0.3% of the gap on average, the relaxation energies by 1.5% of their mean and the barriers by 5% of theirs. In narrower gaps those were 1.3%, 7% and 27%, the last mostly in a few cases. Cross-sections typically moved under twofold, but at worst by over 10⁵ (in Ge). By the later, fuller set of those repeats, about one in nine distances between the minima, and one in seven Huang–Rhys factors, moved by 10% or more. Searching 26 crossings in all coordinates changed their barriers by about 20% of their mean, and lowered 5 by over 0.1 eV. In a small cell, VASP's HSE06 repeated 172 sums of the two relaxation energies to 0.3% of their mean in the wider gaps, and to 0.5% in the narrower. In one more it ended in another electronic state, and was 55% higher. A barrier that rests on an extended curve is rough. Searching 61 defects again, with three times the random moves, found a lower state at 7 of their 183 stable charges (4%).", "definitions": "Q is the mass-weighted distance along the straight line from the higher charge's minimum (x = 0) to the lower's (x = 1). A charge's relaxation energy is its energy at the other's structure above its own minimum. Its phonon energy is from the cell's curvature along Q about that minimum, and its Huang–Rhys factor counts the phonons in its relaxation. A barrier on the curves is the least classical energy at which the two states meet, with the carrier at its band's edge. Tunnelling or a crossing off the line can make a real activation energy far lower, and a repulsive centre's field adds to it. Marcus's is (released − λ)²/4λ, for the mean relaxation energy λ, where the two are within twofold. A capture is inverted if it releases more than the final charge's relaxation energy. Light's energies are vertical ones, between the level and that band's edge. They're given where they lie in the gap and both charges keep the carrier on the defect, and don't show that it glows. A width is at half height, for a Gaussian. It takes one vibration along the line for all those in the cell, and so is narrower than they would give wherever soft and stiff ones both take part. A cross-section is for direct capture by many phonons alone, into one final structure, and is the coefficient over √(3kT/m), with the density-of-states mass. It leaves out capture through excited or hydrogen-like states, other vibrations, Auger capture and light, so a real one can be far larger. The carrier is taken to be in its band, though many oxides trap holes by themselves. A host's atom between the sites, with an empty site beside it, has sometimes just swung aside by about 1 Å, with its bonds whole. A small v is a vacancy.", "notes_with_values_in_HSE06_unless_they_name_another_method": ["Some of these results are doubtful; see the notes after them."], "band_gap_eV": {"HSE06": 3.14, "DD-r²SCAN": 3.5, "HISS": 3.68, "r²SCAN": 2.61}, "level_above_valence_band_eV": {"HSE06": 0.37, "DD-r²SCAN": 0.43, "HISS": 0.66, "r²SCAN": -0.1}, "distance_between_the_minima_u½Å": {"HSE06": 3.43, "DD-r²SCAN": 3.51, "HISS": 3.4, "r²SCAN": 3.61}, "longest_move_of_an_atom_Å": {"HSE06": 0.54, "DD-r²SCAN": 0.56, "HISS": 0.54, "r²SCAN": 0.58}, "part_of_each_relaxation_energy_from_ions_beyond_the_cell_eV": 0.09, "states": [{"charge": 2, "net_spin_μB": 0, "structure_in_HSE06": "One B lies 0.46 Å from a 4-fold site of C, with 1 F at 1.39 Å and 2 Si at 1.91 Å. One F lies 0.94 Å from a 4-fold site of C, with 1 B at 1.39 Å and 2 Si at 1.86 to 2.23 Å. Those two atoms are 1.39 Å apart.", "relaxation_energy_eV": {"HSE06": 0.93, "DD-r²SCAN": 0.91, "HISS": 1.22, "r²SCAN": 0.56}, "phonon_energy_meV": {"HSE06": 41, "DD-r²SCAN": 42, "HISS": 43, "r²SCAN": 41}, "Huang_Rhys_factor": {"HSE06": 21.0, "DD-r²SCAN": 20.0, "HISS": 27.0, "r²SCAN": 12.0}}, {"charge": 1, "net_spin_μB": 1, "structure_in_HSE06": "One B lies 0.41 Å from a 4-fold site of C, with 1 F at 1.43 Å and 3 Si at 1.92 to 2.09 Å. One F lies between the sites, with 1 B at 1.43 Å and 1 Si at 1.68 Å. Those two atoms are 1.43 Å apart.", "relaxation_energy_eV": {"HSE06": 1.57, "DD-r²SCAN": 1.6, "HISS": 1.62, "r²SCAN": 1.57}, "phonon_energy_meV": {"HSE06": 60, "DD-r²SCAN": 62, "HISS": 63, "r²SCAN": 59}, "Huang_Rhys_factor": {"HSE06": 26.0, "DD-r²SCAN": 25.0, "HISS": 25.0, "r²SCAN": 26.0}}], "electron_capture": {"reaction": "B_C–F_i(+2) + e⁻ → B_C–F_i(+1)", "centre": "attractive", "energy_released_eV": {"HSE06": 2.77, "DD-r²SCAN": 3.07, "HISS": 3.02, "r²SCAN": 2.71}, "barrier_on_the_curves_eV": {"HSE06": "not found, as the level stops moving", "DD-r²SCAN": "not found, as the level stops moving", "HISS": "not found, as the level stops moving", "r²SCAN": "not found, as the level stops moving"}, "Marcus's_barrier_eV": {"HSE06": 0.46, "DD-r²SCAN": 0.66, "HISS": 0.45}, "emitted_light_eV": {"HSE06": 1.2, "DD-r²SCAN": 1.48, "HISS": 1.4, "r²SCAN": 1.14}, "no_cross_section": "No usable electron–phonon coupling was obtained."}, "hole_capture": {"reaction": "B_C–F_i(+1) + h⁺ → B_C–F_i(+2)", "centre": "repulsive", "energy_released_eV": {"HSE06": 0.37, "DD-r²SCAN": 0.43, "HISS": 0.66, "r²SCAN": -0.1}, "Marcus's_barrier_eV": {"HSE06": 0.16, "DD-r²SCAN": 0.13, "HISS": 0.1}, "absorbed_light_that_frees_the_carrier_eV": {"HSE06": 1.94, "DD-r²SCAN": 2.03, "HISS": 2.28, "r²SCAN": 1.47}, "no_cross_section": "No usable electron–phonon coupling was obtained."}, "agreement_between_methods": {"the_level_lies": {"in the gap's lower half": "HSE06, DD-r²SCAN and HISS", "outside the gap": "r²SCAN"}, "the_electron's_capture_is": {"inverted": "HSE06, DD-r²SCAN, HISS and r²SCAN"}, "the_hole's_capture_is": {"not inverted": "HSE06, DD-r²SCAN, HISS and r²SCAN"}, "range_of_λ_among_the_hybrids_as_percent_of_its_mean": 13}, "atoms_in_HSE06": {"orbital_that_takes_the_carrier": "By Löwdin's projections at x = 0.4 and one k-point, which can make like atoms differ, it has 44% on B1 (mostly p), 14% on Si1 (mostly p), 7% on C2 (mostly p) and 6% on F1 (mostly p), and 4% on the half of the atoms that is furthest from the defect.", "bonds_and_near_distances_that_change_most_Å_from_+2_to_+1": ["Si1–B1 2.660 → 2.093", "Si4–F1 2.230 → 1.680", "Si1–F1 1.861 → 2.306", "Si6–Si4 2.639 → 2.698", "Si4–Si5 2.639 → 2.695", "Si1–C1 1.814 → 1.866"], "columns": "atom | place at x = 0, in Å from the defect's middle | move to x = 1, in Å | moments at x = 0 and 1, in μB | Bader charges likewise", "nearest_atoms": ["B1 | 0.00 -0.60 0.35 | 0.00 0.33 0.20 | 0.00 0.28 | -0.63 -1.12", "F1 | 0.00 0.60 -0.35 | -0.01 -0.34 -0.42 | 0.00 0.07 | -0.97 -0.97", "Si1 | 0.00 2.01 0.86 | 0.00 -0.23 0.09 | 0.00 0.18 | 2.89 2.64", "Si2 | 1.73 -1.21 0.86 | -0.05 0.08 0.04 | 0.00 0.04 | 2.79 2.75", "Si3 | -1.73 -1.22 0.85 | 0.06 0.09 0.04 | 0.00 0.04 | 2.78 2.75", "Si4 | 0.00 -0.16 -2.45 | 0.00 0.00 0.05 | 0.00 0.01 | 2.84 2.96", "C1 | -1.58 2.54 0.14 | 0.04 -0.07 0.01 | 0.00 0.03 | -2.86 -2.83", "C2 | 0.00 1.58 2.64 | 0.00 0.04 0.14 | 0.00 0.09 | -2.83 -2.81", "Si5 | 1.62 0.74 -4.33 | -0.01 -0.01 -0.04 | 0.00 0.00 | 2.87 2.88", "Si6 | -1.62 0.74 -4.33 | 0.01 -0.01 -0.04 | 0.00 0.00 | 2.87 2.88"]}, "curves_in_HSE06": {"columns": "x | Q in u½Å | the cell's energy in eV above its own minimum, of B_C–F_i(+2) | of B_C–F_i(+1). Brackets mark a point that the curve leaves out, as one charge's electrons are changing their state there or before it, and a dash one that wasn't obtained.", "points": ["-0.93 | -3.18 | 2.609 | –", "-0.68 | -2.35 | 1.398 | (2.475)", "-0.46 | -1.58 | 0.611 | (1.819)", "-0.28 | -0.95 | 0.210 | (1.554)", "0.00 | 0.00 | 0.000 | (1.484)", "0.20 | 0.69 | 0.081 | (1.359)", "0.40 | 1.37 | 0.262 | 1.006", "0.60 | 2.06 | 0.462 | 0.557", "0.80 | 2.75 | 0.644 | 0.168", "1.00 | 3.43 | 0.844 | 0.000", "1.19 | 4.09 | 1.207 | 0.209", "1.32 | 4.52 | (1.660) | 0.634", "1.45 | 4.98 | (2.430) | 1.445", "1.58 | 5.41 | – | 2.611"]}, "host_crystal": {"primitive_cell_Å": ["3.0779 0.0000 0.0000", "-1.5390 2.6655 0.0000", "0.0000 0.0000 10.0772"], "supercell_matrix": [[0, 4, 0], [2, -1, -1], [-5, -2, 0]], "nearest_image_Å": 12.3, "means_over_directions_in_r²SCAN": {"optical_permittivity": 6.64, "static_permittivity": 10.0, "mean_longitudinal_optical_phonon_meV": 121}, "masses_of_one_band_and_valley_in_HSE06": {"electron": {"density_of_states": 0.35, "harmonic_mean": 0.34}, "hole": {"density_of_states": 1.6, "harmonic_mean": 0.68}}}, "notes_on_the_results": {"notes_with_values_in_HSE06_unless_they_name_another_method": ["At the other charge's structure B_C–F_i(+2) has a lower electronic state than the one whose values are given: by 0.07 eV in HSE06 (net spin 2 μB), 0.12 eV in DD-r²SCAN (net spin 2 μB), 0.08 eV in HISS (net spin 2 μB) and 0.09 eV in r²SCAN (net spin 1.5 μB).", "In HSE06, DD-r²SCAN, HISS and r²SCAN the level stops moving along the line before it reaches the conduction band. An excited state, which an extended curve may follow, or other motions could still take it there, so this doesn't show that electrons are captured slowly.", "In HSE06 the carrier changes its orbital on the defect between the minima. The curves keep to one orbital, so barriers beyond that change are less sure.", "In r²SCAN the level lies outside the gap, so one of the two charges would give up its carrier to a band."]}, "run_times": ["HSE06 relaxation and search for lower electronic states in our DFT code, 3 runs (161 atoms): 24 to 40 s each on one H100.", "HSE06 in our DFT code: both charges' relaxations, the points of both curves, and the searches for lower electronic states (161 atoms): 296 s on one H100.", "HSE06 relaxation of the perfect supercell, and band edges in the primitive cell, in our DFT code (160 atoms): 17 s on one H200.", "HSE06 electron–phonon couplings with the band edges in our DFT code (161 atoms): 61 s on one H100.", "DD-r²SCAN in our DFT code: both charges' relaxations, the points of both curves, and the searches for lower electronic states (161 atoms): 661 s on one H100.", "DD-r²SCAN relaxation of the perfect supercell, and band edges in the primitive cell, in our DFT code (160 atoms): 17 s on one H200.", "HISS in our DFT code: both charges' relaxations, the points of both curves, and the searches for lower electronic states (161 atoms): 402 s on one H100.", "HISS relaxation of the perfect supercell, and band edges in the primitive cell, in our DFT code (160 atoms): 24 s on one H200.", "r²SCAN in our DFT code: both charges' relaxations, the points of both curves, and the searches for lower electronic states (161 atoms): 1,940 s on 32 vCPUs (AMD EPYC 9755).", "r²SCAN relaxation of the perfect supercell, and band edges in the primitive cell, in our DFT code (160 atoms): 28 s on 32 vCPUs (AMD EPYC)."]}